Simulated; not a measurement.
{"film": "amorphous Ga₂O₃", "defect": "one added H", "method": "Plane-wave PAW DFT in VASP 6.6.1, with the potentials In_d, Ga_d_GW, Zn, O and H, at 450 eV, in a periodic amorphous cell of about 72 metal atoms, made self-consistent at the one k-point (¼, ¼, ¼). Each run begins with a rough one in PBEsol, which in a charged cell gives a BRMIX warning, as it starts from neutral atoms. Every run is a single point at a structure that r²SCAN relaxed in our DFT code, in a cell that a learned potential had quenched. A defect's structure is a minimum from a search about one site. It needn't be the lowest there, nor its charge the stable one. The cell has one defect for about 100 O, and a uniform background cancels any charge. Its O are matched to the perfect film's by the least movement, which also names any vacant site, and a distance from the defect is from the nearest of that site and its H. r²SCAN and LAK are meta-GGAs, and HSE06 is a screened hybrid. A quadrupole coupling, as NMR sees it, is C_Q = eQV_zz/h, where V_zz is the largest principal value in size of the electric field gradient at the nucleus, with the atoms at rest and no spin. η is that tensor's asymmetry, from 0 to 1, and near 1 the sign of C_Q means little. Q is 2.85783 for ²H, −25.58 for ¹⁷O, 772 for ¹¹⁵In, 107 for ⁷¹Ga and 122 for ⁶⁷Zn, in mb (Pyykkö, Mol. Phys. 116, 1328, 2018), the last good to 8%. The cores are frozen, so their polarisation is left out. The atoms described are any H, any hydroxyl's O, the nearest metal to any H on metal and, where electrons are trapped, the nearby metal or pair of metals whose spheres gain most s electrons in r²SCAN. Beside an H, those must also match the metals that hold the electrons in our DFT code. If that leaves no O or no metal, the most changed one is added, which is that within 4 Å whose 1s level the defect moves most, up or down. In, Ga and Zn count as bonded to O within 2.65, 2.35 and 2.5 Å, and to H within 2.45, 2.2 and 2.25, and H to O within 1.3.", "film's_making": "The film is modelled by 8 cubic, periodic and stoichiometric cells of 180 atoms, with no surface and no hydrogen of their own. A learned potential cooled each from a melt, at 10 K/ps from 1,900 to 700 K, at no pressure. r²SCAN relaxed the cells to zero pressure, though a cube keeps a shear stress of about 1 GPa, and aged them: it put a vacancy (neutral, and +2) or a proton at each O, or a hydride beside each metal atom, relaxed, undid that and relaxed again, and kept any form that was over 0.04 eV lower with no O–O or metal–metal bond. A wider search can still find lower ones. A sputtered or ALD film isn't made so, and its structure may differ.", "known_errors": "Against PySCF's r²SCAN with all electrons in 11 small molecules, the gradients at In, Ga and Zn were on average 10 to 12% too small with the usual potentials, and 2 to 4% with semicore ones, which free the next s and p shells. With either they were about 4% too small at O, and 3% too large at H. In four cells of amorphous InGaZnO₄, semicore potentials raised In's by 10%, Ga's by 9% and Zn's by 4%. No value here is corrected for that. In five defects' cells with the usual potentials, a cutoff of 600 eV or four k-points moved an element's in r²SCAN by under 1% on average. No larger cell was tried, and no second code has repeated a film.", "lab_check": "Against seven measured couplings of Zn, Ga and O in crystalline oxides and hydroxides, r²SCAN's median miss was 20%, which misses our bar of 15%, LAK's 20% and HSE06's 18%. r²SCAN's were 20 to 26% too small at three Ga, 43% at the one Zn, and up to 17% too large at three O. With semicore potentials, which we tried afterwards, its median miss was 18%. We found none at In or H, or in a film.", "series": "Quadrupole couplings: added H atoms in amorphous Ga₂O₃", "cell": {"name": "cell 8, site 129", "atoms_with_no_defect": "Ga72 O108", "side_Å": 12.96, "film's_density_g/cm³": 5.26}, "charge": "+1", "hydrogen_is": "a hydroxyl", "atoms_within_4_Å_of_the_defect_or_described_below,_by_their_numbers_in_this_cell,_xyz_in_Å": "H 180: 0.00 0.00 0.00; O 128: -0.08 0.44 -0.87; O 139: 1.67 -0.19 0.96; Ga 28: 1.85 1.15 -0.85; Ga 38: -1.88 1.07 -1.01; Ga 21: 1.87 -1.88 0.30; O 138: -0.29 1.29 2.33; Ga 51: 0.49 -1.22 -2.37; O 103: 0.66 -2.47 -1.01; O 119: 2.18 -0.51 -1.71; O 129: -2.85 -0.31 -0.32; O 112: -1.49 2.60 0.00; Ga 63: 1.29 0.37 2.69; Ga 31: -0.07 2.74 1.24; O 179: 1.44 2.67 0.27; O 135: -1.40 -1.16 2.56; O 141: -1.38 -1.11 -2.61; O 79: -2.03 -2.65 0.08; Ga 32: -2.76 -1.33 1.33; Ga 50: -0.44 -3.53 0.04; O 91: 0.91 -3.18 1.34; Ga 16: -2.74 -1.84 -1.51; O 105: 1.49 2.44 -2.25; Ga 3: -1.99 0.88 3.10; O 73: -2.33 1.43 -2.75; O 144: 0.44 0.27 -3.96", "nuclei": [{"nucleus": "²H of atom 180", "is": "a hydroxyl's H", "neighbours_(and_how_many_O_each_metal_has)": "nearest O at 0.976 and 1.94 Å; its O has Ga at 1.91 Å (4 O), Ga at 2.05 Å (6 O), Ga at 2.30 Å (6 O)", "C_Q_MHz": {"r²SCAN": 0.261, "LAK": 0.26, "HSE06": 0.263}, "η": {"r²SCAN": 0.06, "LAK": 0.06, "HSE06": 0.06}}, {"nucleus": "¹⁷O of atom 128", "is": "a hydroxyl's O", "neighbours_(and_how_many_O_each_metal_has)": "Ga at 1.91 Å (4 O), Ga at 2.05 Å (6 O), Ga at 2.30 Å (6 O); H at 0.976 Å", "from_the_defect_Å": 0.98, "in_the_perfect_film": "Ga at 1.82 Å (4 O), Ga at 1.90 Å (6 O), Ga at 1.96 Å (6 O)", "moved_from_there_Å": 0.29, "in_the_perfect_film_in_r²SCAN": {"C_Q_MHz": 4.87, "η": 0.69}, "C_Q_MHz": {"r²SCAN": -5.7, "LAK": -6.04, "HSE06": -5.65}, "η": {"r²SCAN": 0.96, "LAK": 0.86, "HSE06": 0.99}}, {"nucleus": "⁷¹Ga of atom 38", "is": "the most changed metal within 4 Å", "neighbours": "O at 1.83, 1.84, 1.88 and 1.91 Å; nearest metal Ga at 3.06 Å", "from_the_defect_Å": 2.39, "in_the_perfect_film": "O at 1.82, 1.85, 1.87 and 1.89 Å; nearest metal Ga at 3.05 Å", "moved_from_there_Å": 0.22, "in_the_perfect_film_in_r²SCAN": {"C_Q_MHz": 11.9, "η": 0.9}, "C_Q_MHz": {"r²SCAN": 20.4, "LAK": 20.7, "HSE06": 21.0}, "η": {"r²SCAN": 0.19, "LAK": 0.2, "HSE06": 0.2}}], "other_atoms_within_4_Å": {"columns": "the atom (and its neighbours), its distance from the defect in Å, C_Q in MHz in the perfect film in r²SCAN, the same here in r²SCAN, LAK and HSE06, and η here in r²SCAN", "rows": ["O 139 (Ga3) 1.94 5.51 4.98 4.72 5.12 0.43", "Ga 28 (6 O) 2.33 17.7 -17.0 -17.3 -17.5 0.72", "Ga 21 (4 O, was 5 O) 2.67 21.6 22.9 23.1 23.5 0.39", "O 138 (Ga3) 2.68 5.73 5.60 5.20 5.82 0.13", "Ga 51 (6 O) 2.71 9.0 12.7 12.8 13.0 0.92", "O 103 (Ga3) 2.75 4.00 4.24 3.90 4.46 0.06", "O 119 (Ga3, was Ga4) 2.82 -3.35 4.88 4.68 5.00 0.50", "O 129 (Ga3) 2.88 5.00 5.15 4.89 5.27 0.80", "O 112 (Ga3) 3.00 4.58 4.44 4.11 4.66 0.75", "Ga 63 (4 O) 3.00 14.8 14.5 14.5 15.0 0.21", "Ga 31 (4 O) 3.01 12.7 12.2 12.1 12.6 0.77", "O 179 (Ga3) 3.04 3.11 3.24 2.97 3.39 0.49", "O 135 (Ga3) 3.14 5.19 4.93 4.58 5.12 0.75", "O 141 (Ga3) 3.16 6.15 6.33 6.03 6.45 0.26", "O 79 (Ga3) 3.34 5.56 5.63 5.23 5.80 0.52", "Ga 32 (5 O) 3.34 -7.5 -6.1 -6.1 -6.5 0.40", "Ga 50 (4 O) 3.56 18.8 21.6 21.6 22.3 0.40", "O 91 (Ga3) 3.57 5.09 5.17 4.82 5.38 0.18", "Ga 16 (5 O) 3.63 -10.9 -12.5 -12.4 -12.7 0.27", "O 105 (Ga3) 3.63 4.81 4.90 4.53 5.13 0.41", "Ga 3 (5 O) 3.79 -19.4 -20.0 -20.2 -20.9 0.95", "O 73 (Ga3) 3.88 5.60 5.63 5.19 5.88 0.42", "O 144 (Ga4) 3.99 4.15 3.80 3.63 3.91 0.22"]}, "run_times": ["r²SCAN ground state, with core levels and field gradients, in VASP, 2 runs (180 to 181 atoms): 736 to 796 s each on 16 vCPUs (AMD EPYC).", "LAK ground state, with core levels and field gradients, in VASP (181 atoms): 866 s on 16 vCPUs (AMD EPYC).", "HSE06 ground state, with core levels and field gradients, in VASP (181 atoms): 2,124 s on 16 vCPUs (AMD EPYC)."]}